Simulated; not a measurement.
{"formula": "AuV3O9", "space_group": "C2/c", "property": "phonon spectrum", "method": {"name": "harmonic phonons by finite displacements in r²SCAN", "program": "Our DFT code for the forces and phonopy 4.13 for the dynamical matrices, with our own scripts for the force constants, their interpolation and the sums", "known_error": "In our tests of r²SCAN, 11 of 136 crystals with a measured structure had an imaginary mode, and in 7 crystals whose lowest mode was at 20i to 73i cm⁻¹, VASP's lay within 9 cm⁻¹ of it. Those tests had phonopy's usual interpolation, and not this one, which hasn't been tested against measurement. It's least sure for the softest sound waves, which it can make too stiff or too soft, above all in layers, chains or molecules."}, "notes": ["The force constants are from frozen waves at 6 distinct wavevectors, on a superlattice that is at least 14 Å across.", "The LO–TO splitting is from Born charges and ε∞ found by perturbation theory in our DFT code with r²SCAN.", "The zone's boundary is listed only where a wave doubles the cell.", "A negative frequency is an imaginary one.", "Wavevectors q are in the reciprocal axes of the conventional cell.", "The values leave out spin–orbit coupling.", "The remaining notes are on the crystal's structure and ground state.", "In our tests on compounds of Rh, Ir, Pd, Pt or Au with oxygen or a halogen, the gap in r²SCAN was typically 30 to 50% narrower than HSE06's, which may itself be too wide.", "With spin–orbit coupling a gap in r²SCAN is usually too narrow, so it needn't be nearer the real one than the gap without."], "caution": "Some of these results are doubtful; see the notes after them.", "values": {"has_imaginary_modes": true, "most_imaginary_frequency_cm-1": -40, "most_imaginary_at": "q = (1/2, 1/2, 1/2)", "highest_frequency_cm-1": 1060, "optical_frequencies_at_gamma_cm-1": [22, 30, 45, 51, 51, 88, 93, 94, 111, 115, 116, 123, 125, 144, 151, 154, 163, 169, 175, 179, 192, 203, 212, 213, 215, 217, 225, 228, 241, 248, 258, 264, 268, 272, 277, 292, 295, 309, 322, 323, 332, 336, 346, 371, 372, 390, 405, 435, 435, 490, 510, 514, 515, 529, 543, 554, 576, 678, 719, 722, 753, 765, 802, 866, 869, 887, 906, 925, 958, 961, 970, 1030, 1036, 1038, 1059], "frequencies_at_zone_boundary_cm-1": {"q = (1/2, 1/2, 1/2)": [-40, 23, 30, 34, 42, 52, 52, 70, 78, 82, 87, 100, 116, 121, 123, 125, 131, 144, 150, 168, 170, 176, 179, 200, 207, 212, 214, 218, 220, 229, 237, 238, 239, 245, 260, 265, 283, 285, 295, 300, 304, 312, 324, 333, 337, 344, 366, 390, 401, 408, 417, 442, 478, 504, 512, 521, 537, 547, 564, 572, 690, 705, 725, 752, 820, 859, 861, 873, 889, 928, 932, 964, 968, 976, 1036, 1042, 1046, 1052], "q = (1, 0, 0)": [-37, 20, 44, 44, 52, 59, 62, 62, 71, 87, 93, 97, 102, 112, 119, 128, 129, 137, 150, 166, 166, 170, 190, 203, 210, 213, 217, 217, 223, 224, 228, 236, 240, 246, 255, 274, 286, 287, 294, 299, 304, 319, 324, 329, 330, 339, 367, 402, 404, 406, 417, 453, 474, 480, 515, 531, 544, 546, 549, 573, 678, 722, 755, 756, 829, 849, 866, 874, 875, 905, 927, 967, 967, 1009, 1031, 1038, 1047, 1051], "q = (1/2, 1/2, 0)": [-21, 19, 27, 31, 43, 47, 55, 66, 76, 91, 97, 100, 104, 105, 128, 131, 137, 141, 151, 163, 172, 182, 183, 196, 208, 210, 214, 218, 222, 224, 226, 240, 242, 252, 254, 273, 273, 291, 297, 303, 305, 306, 324, 333, 339, 344, 365, 388, 400, 411, 423, 442, 476, 499, 512, 526, 538, 546, 563, 567, 681, 721, 728, 764, 804, 827, 862, 885, 902, 924, 954, 958, 972, 973, 1032, 1037, 1047, 1053], "q = (1, 0, 1/2)": [28, 28, 37, 37, 59, 59, 68, 68, 82, 82, 95, 95, 107, 107, 125, 125, 129, 129, 145, 145, 168, 168, 196, 196, 212, 212, 217, 217, 224, 224, 238, 238, 246, 246, 265, 265, 282, 282, 296, 296, 311, 311, 327, 327, 336, 336, 378, 378, 406, 406, 438, 438, 480, 480, 519, 519, 546, 546, 563, 563, 698, 698, 756, 756, 832, 832, 868, 868, 907, 907, 953, 953, 969, 969, 1039, 1039, 1048, 1048], "q = (0, 0, 1/2)": [32, 32, 38, 38, 47, 47, 51, 51, 67, 67, 93, 93, 103, 103, 140, 140, 154, 154, 168, 168, 173, 173, 180, 180, 205, 205, 212, 212, 223, 223, 232, 232, 244, 244, 268, 268, 274, 274, 307, 307, 316, 316, 326, 326, 339, 339, 370, 370, 399, 399, 438, 438, 496, 496, 514, 514, 537, 537, 567, 567, 721, 721, 740, 740, 784, 784, 869, 869, 918, 918, 955, 955, 968, 968, 1036, 1036, 1059, 1059]}, "dispersion_cm-1": {"(ζ, 0, 0)": {"ζ = 0": [0, 0, 0, 22, 30, 45, 51, 51, 88, 93, 94, 111, 115, 116, 123, 125, 145, 151, 153, 163, 169, 175, 179, 192, 203, 212, 215, 216, 217, 225, 228, 241, 248, 258, 264, 268, 274, 277, 292, 295, 309, 322, 323, 332, 336, 346, 371, 372, 390, 405, 435, 436, 490, 510, 514, 515, 529, 543, 554, 576, 678, 719, 753, 765, 776, 802, 869, 887, 891, 925, 958, 961, 970, 1006, 1030, 1036, 1038, 1059], "ζ = 1/2*": [18, 24, 32, 39, 49, 53, 55, 61, 83, 90, 93, 100, 109, 111, 120, 122, 133, 143, 147, 149, 180, 184, 191, 195, 200, 206, 216, 218, 228, 228, 229, 231, 244, 252, 256, 268, 282, 283, 293, 297, 313, 314, 325, 330, 334, 341, 370, 382, 395, 410, 427, 444, 483, 491, 512, 529, 535, 545, 552, 574, 678, 724, 744, 765, 805, 814, 864, 881, 899, 918, 932, 967, 968, 1009, 1031, 1038, 1040, 1056], "ζ = 1": [-37, 20, 44, 44, 52, 59, 62, 62, 71, 87, 93, 97, 102, 112, 119, 128, 129, 137, 150, 166, 166, 170, 190, 203, 210, 213, 217, 217, 223, 224, 228, 236, 240, 246, 255, 274, 286, 287, 294, 299, 304, 319, 324, 329, 330, 339, 367, 402, 404, 406, 417, 453, 474, 480, 515, 531, 544, 546, 549, 573, 678, 722, 755, 756, 829, 849, 866, 874, 875, 905, 927, 967, 967, 1009, 1031, 1038, 1047, 1051]}, "(0, ζ, 0)": {"ζ = 0": [0, 0, 0, 22, 30, 45, 51, 51, 88, 93, 94, 111, 115, 116, 125, 125, 144, 151, 154, 163, 169, 175, 179, 192, 203, 212, 213, 216, 217, 225, 228, 241, 248, 261, 264, 269, 272, 277, 292, 295, 309, 323, 325, 333, 336, 349, 371, 372, 392, 405, 435, 435, 494, 510, 514, 515, 529, 549, 554, 576, 678, 722, 735, 765, 802, 866, 869, 887, 905, 906, 957, 958, 961, 970, 1030, 1038, 1047, 1059], "ζ = 1/2*": [-37, 19, 25, 42, 46, 49, 62, 67, 75, 83, 85, 96, 103, 121, 122, 131, 135, 147, 153, 163, 163, 186, 187, 201, 205, 209, 216, 218, 222, 222, 223, 241, 241, 247, 258, 272, 283, 285, 296, 305, 305, 306, 321, 336, 339, 345, 369, 386, 404, 410, 412, 446, 482, 490, 515, 528, 536, 550, 561, 565, 681, 721, 734, 770, 789, 856, 858, 872, 907, 922, 938, 965, 971, 976, 1032, 1037, 1049, 1052], "ζ = 3/4*": [-38, 20, 30, 43, 45, 51, 69, 74, 77, 90, 98, 99, 105, 116, 117, 121, 129, 142, 146, 153, 154, 182, 194, 202, 207, 212, 216, 222, 222, 224, 234, 234, 242, 251, 251, 277, 279, 284, 291, 304, 305, 315, 323, 334, 337, 341, 365, 382, 405, 416, 428, 439, 476, 484, 515, 530, 543, 549, 551, 570, 681, 722, 745, 760, 814, 852, 854, 869, 906, 910, 925, 966, 969, 997, 1031, 1037, 1049, 1050], "ζ = 1": [-37, 20, 44, 44, 52, 59, 62, 62, 71, 87, 93, 97, 102, 112, 119, 128, 129, 137, 150, 166, 166, 170, 190, 203, 210, 213, 217, 217, 223, 224, 228, 236, 240, 246, 255, 274, 286, 287, 294, 299, 304, 319, 324, 329, 330, 339, 367, 402, 404, 406, 417, 453, 474, 480, 515, 531, 544, 546, 549, 573, 678, 722, 755, 756, 829, 849, 866, 874, 875, 905, 927, 967, 967, 1009, 1031, 1038, 1047, 1051]}, "(0, 0, ζ)": {"ζ = 0": [0, 0, 0, 22, 30, 45, 51, 51, 88, 93, 94, 111, 115, 116, 123, 125, 144, 151, 153, 163, 169, 175, 179, 192, 203, 212, 213, 215, 217, 225, 228, 241, 250, 258, 264, 268, 274, 277, 292, 295, 313, 322, 323, 332, 336, 346, 371, 372, 390, 405, 435, 437, 490, 510, 514, 515, 529, 543, 555, 576, 719, 721, 733, 753, 765, 802, 869, 881, 887, 925, 958, 961, 961, 970, 1036, 1038, 1059, 1059], "ζ = 1/12*": [-3, 7, 9, 24, 32, 45, 51, 51, 88, 92, 92, 109, 111, 118, 123, 130, 144, 151, 155, 163, 169, 175, 179, 191, 202, 212, 213, 215, 217, 226, 228, 240, 249, 258, 263, 269, 274, 277, 292, 296, 313, 321, 323, 331, 336, 345, 371, 372, 391, 405, 435, 437, 490, 510, 512, 516, 530, 543, 555, 576, 719, 721, 733, 752, 766, 801, 869, 879, 890, 925, 956, 961, 962, 970, 1036, 1038, 1059, 1059], "ζ = 1/4*": [15, 20, 24, 35, 39, 46, 51, 51, 79, 87, 87, 103, 107, 107, 137, 139, 143, 152, 159, 163, 171, 176, 179, 187, 204, 209, 210, 215, 219, 226, 233, 235, 243, 253, 263, 272, 273, 275, 297, 303, 314, 320, 323, 331, 337, 343, 370, 371, 394, 404, 436, 438, 491, 505, 511, 517, 532, 541, 559, 574, 720, 721, 735, 747, 772, 796, 868, 873, 902, 925, 953, 960, 965, 969, 1036, 1037, 1059, 1059], "ζ = 1/2": [32, 32, 38, 38, 47, 47, 51, 51, 67, 67, 93, 93, 103, 103, 140, 140, 154, 154, 168, 168, 173, 173, 180, 180, 205, 205, 212, 212, 223, 223, 232, 232, 244, 244, 268, 268, 274, 274, 307, 307, 316, 316, 326, 326, 339, 339, 370, 370, 399, 399, 438, 438, 496, 496, 514, 514, 537, 537, 567, 567, 721, 721, 740, 740, 784, 784, 869, 869, 918, 918, 955, 955, 968, 968, 1036, 1036, 1059, 1059]}}, "density_of_states": {"bin_width_cm-1": 100, "percent_of_modes": [14, 16, 19, 12, 7, 8, 1, 4, 5, 7, 5], "percent_imaginary": 0.9}, "mean_frequency_cm-1": null, "zero_point_energy_meV_per_atom": null, "vibrational_entropy_J_per_K_mol_atoms": null, "isochoric_heat_capacity_J_per_K_mol_atoms": null}, "structure": {"cell": {"a": 13.985, "b": 7.355, "c": 9.844, "beta": 122.24}, "sites": [["Au", "4c", 0.25, 0.25, 0], ["V", "4e", 0, 0.5008, 0.25], ["V", "8f", 0.102, 0.1388, 0.1592], ["O", "4a", 0, 0, 0], ["O", "8f", 0.049, 0.3644, 0.1568], ["O", "8f", 0.1024, 0.3692, 0.8965], ["O", "8f", 0.1334, 0.05, 0.3252], ["O", "8f", 0.2284, 0.1524, 0.1687]], "relaxed_in": "r²SCAN", "starting_structure": "a calculated one from the Alexandria database"}, "ground_state": {"method": "r²SCAN", "program": "our DFT code", "energy_above_hull_meV_per_atom": 46, "magnetic_order": "none"}, "notes_on_the_results": {"notes": ["For the interpolation, each force constant, apart from the dipoles' part, which is summed by Ewald's method, is shared among its pair's periodic images, with weights that fall as the seventh power of their distance, and the shares are then adjusted to meet Born and Huang's conditions of rotational invariance and zero stress. That leaves the modes at the superlattice's own wavevectors as they were calculated.", "There are imaginary modes at 3 of the 6 wavevectors that were calculated. The lowest calculated mode is 40i cm⁻¹ at q = (1/2, 1/2, 1/2). It has 95% of its kinetic energy on O. O moves furthest. So the crystal would distort at 0 K, unless zero-point motion prevents it. Heat can make such a structure stable, which harmonic phonons can't show.", "The optical frequencies at Γ are without the shift of the longitudinal modes, which takes none above the highest.", "The sums over the modes don't count as values, since they need every mode to be real. With every imaginary mode, which is 0.9% of all, taken as a real one of the same size, the sums over the zone give a mean frequency of 399 cm⁻¹, a zero-point energy of 74.3 meV per atom, and at 298 K an entropy of 22.5 and a heat capacity of 18.1 J/(K·mol of atoms). The lowest gap in the spectrum runs from 349 to 364 cm⁻¹.", "The dispersion's lines are in the reciprocal axes of the conventional cell, and run from Γ up to the wave that doubles the primitive cell. A point with * is interpolated, which is least sure for the lowest branches, and can make a real mode imaginary, or an imaginary one real. At ζ = 0 the longitudinal modes have their shift for that direction."]}, "run_times": {"this_property": ["Our DFT code, r²SCAN single point, 192 runs: from 18 s (26 atoms, 96 k-points) to 2.5 min (52 atoms, 48 k-points) on 16 vCPUs, summing to 3.9 h.", "Our DFT code, r²SCAN DFPT permittivity and Born charges with their ground state (26 atoms, 36 k-points, further k-points of its own for the field's response): 29 s on 16 vCPUs (Intel Xeon).", "phonopy, phonon spectrum and thermal properties from given force constants (26 atoms): 14 s on 4 vCPUs (AMD EPYC).", "phonopy, phonon spectrum and thermal properties from given force constants (26 atoms): 2.1 min on 1 vCPU (Intel Xeon).", "phonopy, phonon density of states from given force constants (26 atoms): 41 s on 1 vCPU (Intel Xeon).", "phonopy, phonon dispersion from given force constants (26 atoms): 1 s on 1 vCPU (Intel Xeon).", "Together these used 63 vCPU-hours."]}}